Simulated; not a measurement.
{"formula": "Y6C3TeS2", "space_group": "C2/m", "property": "Bader charges", "method": {"name": "r²SCAN, with Bader's analysis of the density", "program": "our DFT code", "known_error": "In our tests on over 100 crystals, our DFT code's and VASP's mean charges of an element differed by 0.01 e in the median, and by about 0.3 e at most, in perchlorates, where our DFT code's match a calculation with all the electrons."}, "notes": ["Sites are numbered by element in the order of the structure's list, and are given only where an element's atoms differ by 0.05 e or more.", "A Bader charge is not an oxidation state: in a salt it's usually smaller, and in an alloy it also counts how the atoms share the space.", "Our own script averages the atoms' charges, and gives any maximum of the density on a bond between two like atoms of a non-metal or metalloid to those atoms.", "Electrons between the atoms, as in an electride, count as an atom's unless the density has a maximum there.", "The values leave out spin–orbit coupling."], "caution": "The crystal's structure or ground state is in some doubt; see the notes after the results.", "structure": {"cell": {"a": 17.083, "b": 3.771, "c": 7.879, "beta": 106.78}, "sites": [["Y", "4i", 0.1602, 0, 0.1038], ["Y", "4i", 0.1811, 0, 0.564], ["Y", "4i", 0.4886, 0, 0.7859], ["C", "2a", 0, 0, 0], ["C", "4i", 0.3313, 0, 0.671], ["Te", "2c", 0, 0, 0.5], ["S", "4i", 0.3326, 0, 0.1657]], "relaxed_in": "r²SCAN", "starting_structure": "a calculated one from the Alexandria database"}, "values": {"mean_charges_e": {"Y": 1.86, "C": -2.29, "Te": -1.32, "S": -1.48}, "charges_of_unlike_sites_e": {"Y1": 1.9, "Y2": 1.85, "Y3": 1.82}, "mean_basin_volumes_Å3": {"Y": 14.6, "C": 21.7, "Te": 34.4, "S": 27.9}}, "ground_state": {"method": "r²SCAN", "program": "our DFT code", "energy_above_hull_meV_per_atom": 42, "magnetic_order": "none"}, "notes_on_the_results": {"notes": ["The remaining notes are on the crystal's structure and ground state.", "The ground state's bands, in r²SCAN, touch or overlap only slightly, and that functional can close a real gap."]}, "run_times": {"this_property": ["Our DFT code, r²SCAN single point with Bader charges (12 atoms, 405 k-points): 11 s on 16 vCPUs (Intel Xeon)."]}}